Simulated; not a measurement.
{"material": "amorphous SiO₂/largely crystalline HfO₂ with an oxide layer of 75% In and 25% Sr", "family": "dipole layers between amorphous silica and largely crystalline hafnia", "design": {"dopant": "In", "codopant": "Sr", "share": 25}, "added_cations_1e14_per_cm2": {"In": 5.44, "Sr": 1.81}, "method": "Learned potentials made this structure. NEP89 quenched the two films, and PET-MAD relaxed them, and then, with every mass set to 25 u, melted the middle of the stack at 5000 K, held it at 3200 K for 4.5 ps, cooled it to 1400 K in 9 ps and then to 100 K, and relaxed it. r²SCAN at 500 eV (PAW, Γ point, dipole correction) then relaxed it for up to 12 steps, towards 0.12 eV/Å. Atoms tagged 0 stayed where the potentials put them, and those tagged 2 moved as one body. The undoped stacks' and crystalline oxides' values were calculated beforehand in the DFT code, with the same PAW files. A threshold shift is the vacuum step of a blank, which is the same stack with a layer of HfO₂, less this stack's.", "check_against_measurements": "This method missed its check: for six elements, differences between mean shifts were 0.32 V off, where 0.25 was allowed and predicting no change gives 0.44. That supports a large change's direction, and not its size. The other quantities are unchecked. No measured shift was compared for In. Measured with Sr alone, in other stacks: the most negative of five caps of unknown dose (Kirsch et al., Applied Physics Letters, 2008), whose shifts were 0.25 to 0.6 V in size (Sivasubramani et al., VLSI Symposium 2007).", "limits": "There is no silicon channel, gate metal or fixed charge, and the layer was put at the interface by hand. The potentials have no explicit long-range electrostatics. PET-MAD's energies favour large dipoles more than r²SCAN's do, so it probably exaggerates differences between layers. The slab's free faces can set its gap. The melt's height is fixed by an assumed volume for each oxide, which the added thickness mostly repeats.", "note": "This is one small glass. Its step scatters from glass to glass by 0.6 to 1.2 V, depending on the layer, so only the mean of many is a prediction. A state's shares are as the DFT code divides it among the atoms, and another division would give other shares.", "zero_of_the_shifts": "The blank only adds HfO₂ to HfO₂, which should shift nothing, yet its vacuum step lies 0.26 ± 0.05 V from that of the stack with no layer, for an unknown cause. So the zero of these shifts is unsure by about that much, and those from the blank were mostly more negative than the measured ones.", "threshold_shift_of_all_cells_V": {"mean": -0.549, "standard_error": 0.076, "cells": 127, "mean_from_the_stack_with_no_layer": -0.278}, "r2SCAN": {"vacuum_step_hafnia_less_silica_eV": -1.039, "slab_gap_eV": 2.837, "highest_filled_state_shares": {"O": 0.95, "Si": 0.0, "Hf": 0.03, "In": 0.02, "Sr": 0.0}, "lowest_empty_state_shares": {"O": 0.55, "Si": 0.04, "Hf": 0.04, "In": 0.36, "Sr": 0.01}, "threshold_shift_V": -0.191, "largest_force_left_eV_per_angstrom": 0.376, "dopants": {"In": {"effective_coordination_number": 4.77, "oxygen_bond_angstrom": 2.136, "share_of_its_oxygens_on_Si": 0.29, "share_of_its_oxygens_on_Hf": 0.62}, "Sr": {"effective_coordination_number": 5.78, "oxygen_bond_angstrom": 2.576, "share_of_its_oxygens_on_Si": 0.33, "share_of_its_oxygens_on_Hf": 0.58}}, "Si_O_Si_bridges": 46, "oxygens_on_one_Si": 5, "O_O_bonds": 0}, "structure_from_the_learned_potentials": {"cell_angstrom": [10.5, 10.5, 29.0], "elements": "O Si O O Si Si O O O O O Si O Si O Si O O Si O O O O Si Si O Si O Si O Si O O O Si Si O O Si O O O Si O Si O Si Si Si O O O Si Si O O O Si O O O O O O O Si O O O O O O O O O Hf Hf O O O O O O O O Hf O O O O O O O Hf O O O O O O Hf Hf O O O O Hf O Hf Hf O O O Hf Hf O O O O Hf O O O Hf O Hf O O O Hf Hf Hf O Hf O Hf O Hf Hf Hf Hf O O Hf O O O O In O O O In Sr O In O In O In Sr In O", "tags": "1000001100100110001011011011110010101011100100010011000011100010000010102122111222221221122212122111122111111221111212211121222222222211112211111111111111111111111", "positions_angstrom": [[8.393, 9.267, 9.676], [5.124, 1.172, 6.29], [5.323, 3.706, 8.628], [8.865, 1.651, 5.992], [7.66, 2.62, 6.511], [10.136, 1.412, 6.963], [7.92, 1.493, 12.523], [3.82, 0.321, 10.62], [8.237, 4.099, 6.259], [4.528, 6.225, 8.634], [9.976, 8.942, 11.713], [8.641, 9.618, 8.119], [7.549, 8.554, 5.268], [3.719, 0.858, 12.17], [3.021, 2.347, 12.04], [0.167, 6.698, 8.654], [8.772, 8.165, 7.417], [3.753, 8.69, 9.095], [2.887, 10.024, 9.527], [9.89, 0.076, 7.841], [9.75, 3.557, 10.694], [5.263, 1.189, 12.712], [0.75, 8.021, 7.857], [10.452, 7.378, 11.706], [0.133, 10.345, 11.164], [2.434, 0.303, 8.153], [7.245, 8.672, 10.703], [7.654, 7.686, 11.883], [2.412, 3.407, 10.947], [3.422, 4.282, 10.067], [5.025, 7.752, 8.678], [9.002, 6.321, 5.449], [6.294, 1.909, 10.375], [10.246, 2.674, 7.991], [9.108, 0.8, 13.452], [6.013, 2.256, 8.824], [0.006, 0.649, 12.597], [3.163, 4.462, 7.23], [10.42, 2.453, 9.656], [1.478, 4.508, 11.7], [6.6, 9.991, 11.377], [3.552, 1.296, 5.909], [1.809, 5.321, 6.928], [3.162, 10.301, 13.281], [9.44, 5.14, 6.477], [1.423, 5.681, 8.481], [2.34, 0.419, 6.544], [10.344, 4.456, 11.946], [8.935, 7.883, 5.809], [7.305, 10.165, 7.395], [1.525, 9.864, 10.459], [10.33, 4.083, 13.523], [4.047, 4.688, 8.622], [1.264, 8.144, 6.308], [5.156, 1.198, 7.927], [0.493, 4.634, 6.208], [6.171, 7.915, 9.773], [6.573, 1.051, 11.719], [9.953, 0.975, 10.181], [9.471, 5.82, 7.955], [0.996, 1.225, 6.138], [10.416, 8.448, 5.405], [9.693, 5.949, 11.946], [2.024, 6.709, 6.062], [6.22, 2.295, 5.799], [6.49, 9.203, 6.347], [7.465, 2.416, 8.116], [5.609, 8.139, 7.202], [0.224, 7.186, 10.141], [2.268, 9.375, 6.021], [1.516, 2.539, 9.915], [5.518, 10.246, 5.612], [4.393, 5.126, 23.682], [3.58, 8.74, 16.061], [6.877, 10.375, 21.915], [8.352, 3.375, 23.301], [9.453, 6.852, 19.6], [2.6, 0.036, 17.922], [0.633, 5.263, 16.224], [1.627, 3.372, 21.916], [4.395, 8.624, 23.679], [6.874, 3.376, 21.919], [9.6, 3.384, 21.714], [4.395, 1.625, 23.679], [1.127, 7.35, 12.871], [5.762, 5.126, 22.209], [4.352, 10.377, 21.722], [5.37, 3.363, 18.127], [7.907, 3.501, 17.94], [1.627, 6.872, 21.918], [1.953, 1.62, 23.729], [9.647, 1.627, 23.668], [8.209, 5.129, 19.896], [0.514, 5.122, 22.201], [5.879, 7.962, 14.885], [7.207, 8.626, 23.73], [1.952, 5.12, 23.731], [0.27, 1.599, 20.085], [0.461, 7.127, 18.141], [5.462, 1.603, 20.064], [1.47, 1.678, 18.44], [0.517, 8.621, 22.198], [4.349, 6.877, 21.723], [2.95, 1.629, 19.86], [5.447, 8.649, 20.103], [8.464, 9.924, 14.092], [6.629, 1.794, 18.28], [2.605, 3.344, 17.996], [4.65, 6.756, 15.96], [0.517, 1.621, 22.198], [7.208, 1.624, 23.729], [5.969, 5.304, 16.27], [8.156, 8.901, 16.69], [9.577, 10.278, 19.66], [4.018, 3.411, 19.603], [1.953, 8.623, 23.729], [3.009, 8.557, 19.402], [6.876, 6.875, 21.919], [1.63, 10.373, 21.913], [1.455, 5.082, 18.142], [5.477, 7.065, 17.994], [5.51, 10.418, 18.046], [9.646, 5.128, 23.675], [9.26, 3.412, 19.559], [9.647, 8.624, 23.67], [8.353, 6.873, 23.302], [4.347, 3.38, 21.724], [9.6, 6.876, 21.714], [7.205, 5.125, 23.732], [3.098, 3.371, 23.308], [8.353, 10.374, 23.299], [5.764, 1.624, 22.208], [9.603, 10.376, 21.714], [3.1, 10.371, 23.305], [0.246, 8.688, 20.145], [6.696, 5.15, 18.217], [0.094, 3.305, 18.034], [4.125, 6.873, 19.576], [3.099, 6.871, 23.308], [5.765, 8.626, 22.207], [4.105, 10.371, 19.572], [8.3, 6.465, 17.851], [0.254, 5.118, 19.902], [2.108, 8.544, 17.493], [9.089, 6.557, 14.666], [5.489, 5.189, 19.967], [3.003, 6.594, 17.554], [3.073, 6.495, 14.601], [9.665, 7.36, 16.439], [8.243, 1.443, 19.467], [7.146, 1.219, 16.443], [0.879, 8.582, 15.795], [6.752, 8.672, 18.291], [9.048, 3.924, 15.67], [10.386, 0.261, 17.816], [8.969, 0.222, 16.216], [8.329, 8.677, 19.568], [2.355, 8.568, 14.225], [2.933, 5.194, 19.716], [7.714, 7.892, 13.919], [5.366, 10.354, 15.352], [1.128, 5.666, 14.273], [9.496, 1.648, 14.786]]}, "structure_after_r2SCAN": {"cell_angstrom": [10.5, 10.5, 29.0], "elements": "O Si O O Si Si O O O O O Si O Si O Si O O Si O O O O Si Si O Si O Si O Si O O O Si Si O O Si O O O Si O Si O Si Si Si O O O Si Si O O O Si O O O O O O O Si O O O O O O O O O Hf Hf O O O O O O O O Hf O O O O O O O Hf O O O O O O Hf Hf O O O O Hf O Hf Hf O O O Hf Hf O O O O Hf O O O Hf O Hf O O O Hf Hf Hf O Hf O Hf O Hf Hf Hf Hf O O Hf O O O O In O O O In Sr O In O In O In Sr In O", "tags": "1000001100100110001011011011110010101011100100010011000011100010000010102122111222221221122212122111122111111221111212211121222222222211112211111111111111111111111", "positions_angstrom": [[8.294, 9.406, 9.656], [5.124, 1.172, 6.29], [5.323, 3.706, 8.628], [8.865, 1.651, 5.992], [7.66, 2.62, 6.511], [10.136, 1.412, 6.963], [7.914, 1.56, 12.341], [3.845, 0.42, 10.536], [8.237, 4.099, 6.259], [4.528, 6.225, 8.634], [9.925, 9.136, 11.575], [8.641, 9.618, 8.119], [7.549, 8.554, 5.268], [3.65, 0.96, 12.068], [3.012, 2.471, 11.995], [0.167, 6.698, 8.654], [8.772, 8.165, 7.417], [3.753, 8.69, 9.095], [2.917, 10.043, 9.51], [9.89, 0.076, 7.841], [9.696, 3.516, 10.599], [5.199, 1.213, 12.665], [0.75, 8.021, 7.857], [9.801, 7.455, 11.642], [0.203, 10.428, 11.112], [2.434, 0.303, 8.153], [7.254, 8.717, 10.667], [7.998, 7.767, 11.77], [2.37, 3.507, 10.909], [3.428, 4.36, 10.076], [5.025, 7.752, 8.678], [9.002, 6.321, 5.449], [6.255, 1.823, 10.341], [10.246, 2.674, 7.991], [9.133, 0.934, 13.278], [6.013, 2.256, 8.824], [0.088, 0.807, 12.516], [3.163, 4.462, 7.23], [10.444, 2.465, 9.613], [1.381, 4.607, 11.591], [6.556, 9.905, 11.52], [3.552, 1.296, 5.909], [1.809, 5.321, 6.928], [2.97, 10.443, 13.13], [9.44, 5.14, 6.477], [1.423, 5.681, 8.481], [2.34, 0.419, 6.544], [10.228, 4.457, 11.82], [8.935, 7.883, 5.809], [7.305, 10.165, 7.395], [1.596, 9.884, 10.462], [10.264, 4.056, 13.388], [4.047, 4.688, 8.622], [1.264, 8.144, 6.308], [5.156, 1.198, 7.927], [0.493, 4.634, 6.208], [6.158, 7.893, 9.824], [6.528, 1.019, 11.708], [10.012, 0.988, 10.095], [9.471, 5.82, 7.955], [0.996, 1.225, 6.138], [10.416, 8.448, 5.405], [9.428, 5.828, 11.789], [2.024, 6.709, 6.062], [6.22, 2.295, 5.799], [6.49, 9.203, 6.347], [7.465, 2.416, 8.116], [5.609, 8.139, 7.202], [-0.178, 7.238, 10.086], [2.268, 9.375, 6.021], [1.536, 2.604, 9.865], [5.518, 10.246, 5.612], [3.96, 5.468, 23.31], [3.103, 8.989, 15.754], [6.445, 10.717, 21.543], [7.92, 3.717, 22.93], [9.035, 7.178, 19.236], [2.215, 0.366, 17.553], [0.254, 5.618, 15.909], [1.195, 3.714, 21.544], [3.962, 8.966, 23.307], [6.442, 3.718, 21.547], [9.167, 3.726, 21.342], [3.963, 1.967, 23.307], [0.505, 7.423, 12.87], [5.33, 5.468, 21.837], [3.92, 10.719, 21.35], [4.983, 3.685, 17.754], [7.51, 3.813, 17.575], [1.195, 7.214, 21.546], [1.52, 1.962, 23.357], [9.215, 1.969, 23.296], [7.782, 5.441, 19.56], [0.081, 5.464, 21.829], [5.402, 8.33, 14.546], [6.774, 8.968, 23.358], [1.52, 5.462, 23.359], [-0.143, 1.941, 19.712], [0.086, 7.424, 17.836], [5.048, 1.941, 19.68], [1.076, 2.003, 18.08], [0.084, 8.963, 21.827], [3.916, 7.219, 21.352], [2.53, 1.958, 19.5], [5.045, 8.989, 19.721], [8.509, 10.028, 13.838], [6.248, 2.112, 17.908], [2.221, 3.664, 17.629], [4.263, 7.054, 15.63], [0.085, 1.963, 21.826], [6.775, 1.966, 23.357], [5.568, 5.616, 15.917], [7.681, 9.022, 16.17], [9.164, 10.61, 19.316], [3.627, 3.727, 19.231], [1.52, 8.965, 23.358], [2.605, 8.884, 19.064], [6.444, 7.217, 21.548], [1.197, 10.714, 21.541], [1.078, 5.397, 17.842], [5.093, 7.378, 17.646], [5.084, 10.751, 17.678], [9.213, 5.469, 23.303], [8.855, 3.741, 19.199], [9.215, 8.965, 23.298], [7.921, 7.215, 22.931], [3.915, 3.722, 21.352], [9.168, 7.218, 21.342], [6.773, 5.467, 23.36], [2.666, 3.713, 22.936], [7.921, 10.715, 22.928], [5.332, 1.966, 21.836], [9.171, 10.718, 21.342], [2.667, 10.713, 22.933], [-0.169, 9.023, 19.773], [6.3, 5.464, 17.853], [-0.299, 3.632, 17.676], [3.72, 7.192, 19.219], [2.667, 7.213, 22.936], [5.333, 8.967, 21.835], [3.688, 10.7, 19.213], [7.952, 6.726, 17.502], [-0.172, 5.439, 19.553], [1.67, 8.867, 17.2], [8.448, 6.588, 14.456], [5.073, 5.516, 19.594], [2.609, 6.898, 17.24], [2.8, 6.705, 14.234], [9.383, 7.458, 16.05], [7.836, 1.767, 19.107], [6.819, 1.441, 16.116], [0.425, 8.869, 15.508], [6.332, 9.012, 17.859], [8.7, 4.116, 15.339], [10.024, 0.513, 17.496], [8.609, 0.362, 15.937], [7.927, 9.022, 19.101], [1.87, 8.746, 13.934], [2.522, 5.505, 19.39], [7.353, 8.228, 13.951], [4.777, 10.678, 15.127], [1.027, 5.664, 13.984], [9.362, 1.802, 14.622]]}, "run_times": ["melt and quench of 2 cells with the learned potential PET-MAD, 64 runs (163 atoms): 2,027 to 4,912 s each on 4 vCPUs (AMD EPYC, Intel Xeon).", "r²SCAN relaxation, 127 runs (163 atoms): 136 to 1,043 s each on 16 vCPUs (AMD EPYC, Intel Xeon).", "HSE06 single point, 4 runs (163 atoms): 420 to 833 s each on 16 vCPUs (AMD EPYC, Intel Xeon)."]}